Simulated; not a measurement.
{"material": "amorphous Ge₃₃Te₃₉Se₂₈", "family": "infrared chalcogenide glasses", "design": {"base": "Ge", "second": "Te", "second_percent": 39, "third": "Se", "third_percent": 28, "fourth": null, "fourth_percent": 0}, "nominal_atomic_percent": {"Ge": 33.0, "Se": 28.0, "Te": 39.0}, "method": "One cell of this glass, which learned potentials quenched from the melt and DFT then relaxed. One cell's values scatter about the glass's. The melts were cooled under a load, which was chosen to bring six trial glasses near their measured densities. So fast a quench leaves more disorder than a real glass has, and the composition may really crystallise or unmix. VASP then calculated the cells in r²SCAN+rVV10 at one k-point, without spin. A cell counts as relaxed if no force is over 0.15 eV/Å. A learned potential proposes how the ions follow a strain or a field, and directions in which it slides are pinned. That can leave one cell's modulus a fifth too high. The moduli are Voigt's averages, an upper bound. Neighbours are counted within 0.4 Å of the sum of their covalent radii but not across four-membered rings, and their means are over the atoms. The mean bond length averages each kind of bond's median. The formation energy is from the elements' crystals and molecules, whose runs had their own cutoff and k-meshes, with no correction. The electrons' responses are plain r²SCAN's. The spectrum is of independent electrons on a finer mesh, with the empty bands raised by HSE06's shift. Tauc's line is fitted where α is 100,000 to 400,000 per cm. The index is at 1550 nm, from that spectrum alone. The index leaves out the defects' absorption, below the Tauc gap or under 0.25 eV in r²SCAN. A nearly gapless cell's index can be a fifth from the others'.", "check_against_measurements": {"summary": "Against measurements on chalcogenide films and glasses, this method's mean error, and its root-mean-square error in a change, were: density 3% low and 4% (32 cases, and 1 with no value); Young's modulus 14% low and 20% (32 cases); index 7% high and 11% (18 cases); dielectric constant κ 4% high and 24% (8 cases, and 2 with no value); Tauc gap 22% low and 29% (27 cases). Over amorphous materials of all sorts, they were 1% high and 2% for 50 bond lengths, and 1% high and 13% for 53 coordination numbers. Between like materials the Tauc gap did no better than predicting no change. There were too few cases to judge dielectric constant κ. No formation energy or thermal conductivity was compared.", "properties": {"density": {"bar": "met", "least_change_taken_as_resolved": "10%"}, "Young's modulus": {"bar": "missed, with an error in a change of 20%, against a bar of 13% and 44% for predicting no change", "least_change_taken_as_resolved": "22%"}, "refractive index": {"bar": "missed, with an error in a change of 11%, against a bar of 3.5% and 22% for predicting no change", "least_change_taken_as_resolved": "13%"}, "mean bond length": {"bar": "missed, with an error in a change of 2.7% among films, against a bar of 2% and 22% for predicting no change", "least_change_taken_as_resolved": "4%"}, "mean coordination number": {"bar": "missed, with an error in a change of 13% (15% among films), against a bar of 10% and 69% for predicting no change", "least_change_taken_as_resolved": "17%"}}, "failed": {"Tauc gap, between like materials": "an error in a change of 29%, against a bar of 9% and 24% for predicting no change"}}, "atoms_in_the_cell": {"Ge": 33, "Se": 28, "Te": 39}, "density_g_per_cm3": 5.011, "youngs_modulus_gpa": 21.428, "mean_coordination": 2.68, "mean_bond_length_angstrom": 2.543, "formation_energy_ev_per_atom": -0.057, "static_dielectric_constant": 16.016, "refractive_index": 3.55, "tauc_gap_ev": 0.76, "bulk_modulus_gpa": 16.198, "shear_modulus_gpa": 8.373, "electronic_dielectric_constant": 10.804, "hse06_gap_between_levels_at_gamma_ev": 0.732, "failures": [], "structure_from_the_learned_potential": {"cubic_cell_side_angstrom": 14.72, "positions_angstrom": {"Ge": [[3.623, 8.488, 3.889], [14.329, 1.302, 9.262], [10.755, 13.624, 11.019], [14.181, 13.473, 6.273], [6.541, 3.508, 2.366], [2.172, 1.227, 1.055], [12.28, 5.979, 13.134], [2.276, 9.478, 13.184], [6.55, 1.213, 8.168], [11.567, 4.414, 1.74], [14.578, 5.145, 10.139], [13.526, 4.241, 6.911], [4.337, 11.712, 12.0], [12.507, 11.135, 4.767], [7.842, 11.677, 14.049], [6.208, 4.953, 9.878], [0.452, 12.813, 2.685], [11.293, 12.092, 1.102], [7.472, 14.333, 3.525], [9.989, 8.804, 5.302], [3.096, 12.38, 2.682], [12.556, 11.918, 9.201], [5.989, 6.402, 1.13], [1.64, 12.007, 9.772], [4.414, 13.691, 8.736], [0.344, 4.364, 0.598], [10.025, 14.5, 13.22], [14.101, 8.938, 11.295], [4.981, 7.37, 7.137], [5.1, 0.582, 3.431], [9.368, 2.328, 10.65], [8.534, 8.638, 8.307], [8.194, 10.946, 2.826]], "Se": [[13.307, 6.111, 8.413], [5.413, 4.192, 0.387], [10.043, 0.474, 9.345], [9.936, 2.15, 12.957], [3.492, 11.466, 14.138], [12.013, 13.135, 7.232], [11.811, 14.214, 0.043], [12.556, 2.285, 7.832], [12.301, 8.841, 5.735], [6.078, 8.998, 8.415], [0.925, 14.575, 7.784], [4.226, 1.115, 7.64], [9.72, 12.802, 2.772], [5.593, 5.032, 7.583], [3.309, 14.101, 4.454], [3.079, 10.067, 10.774], [3.224, 11.9, 7.834], [0.152, 11.297, 5.674], [3.644, 10.771, 4.504], [13.152, 13.479, 10.916], [5.026, 2.9, 4.085], [14.693, 10.472, 12.957], [8.781, 7.089, 6.397], [8.793, 0.167, 5.515], [7.792, 14.045, 13.857], [2.011, 3.024, 14.023], [5.495, 7.344, 4.821], [6.482, 11.113, 1.181]], "Te": [[11.653, 5.181, 5.351], [6.783, 11.134, 5.008], [1.476, 2.245, 3.386], [2.041, 4.782, 2.517], [14.321, 10.019, 8.841], [14.201, 6.794, 0.079], [10.22, 3.12, 3.619], [7.839, 5.69, 2.866], [8.177, 2.4, 6.518], [1.562, 3.345, 9.096], [3.669, 14.11, 11.228], [13.316, 3.764, 11.986], [13.661, 14.592, 3.998], [11.673, 8.03, 11.615], [10.187, 11.26, 10.059], [3.787, 7.903, 1.358], [10.2, 10.585, 13.996], [8.327, 1.658, 1.825], [13.174, 2.605, 0.815], [10.133, 5.533, 14.601], [9.677, 8.825, 2.701], [6.997, 13.45, 8.72], [10.241, 4.454, 9.418], [7.427, 7.549, 14.03], [4.388, 5.392, 11.663], [9.116, 10.992, 6.468], [13.462, 10.83, 1.981], [0.545, 14.091, 0.31], [4.66, 0.52, 0.809], [8.413, 6.235, 10.494], [6.854, 10.888, 11.751], [6.648, 2.4, 10.569], [0.829, 1.752, 11.9], [1.226, 7.055, 11.25], [1.509, 7.443, 5.017], [12.897, 6.267, 3.004], [5.543, 7.945, 12.071], [1.344, 4.072, 6.41], [2.446, 7.967, 7.525]]}}, "structure_relaxed_by_dft": {"cubic_cell_side_angstrom": 14.699, "positions_angstrom": {"Ge": [[3.445, 8.314, 3.848], [14.125, 1.371, 9.205], [10.749, 13.562, 11.114], [14.135, 13.454, 6.272], [6.701, 3.483, 2.339], [2.244, 0.992, 0.902], [12.26, 6.128, 13.169], [2.18, 9.559, 13.168], [6.549, 1.222, 8.176], [11.774, 4.569, 1.729], [14.588, 5.124, 10.223], [13.608, 4.313, 6.857], [4.322, 11.717, 11.955], [12.623, 11.066, 4.603], [7.783, 11.649, 14.093], [6.13, 4.903, 9.948], [0.53, 12.749, 2.711], [11.263, 11.957, 1.377], [7.675, 14.678, 3.474], [9.963, 8.855, 5.337], [3.102, 12.291, 2.628], [12.514, 11.899, 9.165], [5.998, 6.359, 1.105], [1.597, 12.048, 9.76], [4.411, 13.659, 8.646], [0.569, 4.538, 14.672], [10.015, 14.435, 13.304], [14.029, 8.971, 11.257], [4.813, 7.248, 7.15], [5.193, 0.436, 3.268], [9.313, 2.269, 10.689], [8.432, 8.672, 8.299], [7.879, 10.961, 2.962]], "Se": [[13.284, 6.061, 8.486], [5.57, 4.114, 0.34], [10.044, 0.428, 9.4], [9.989, 2.119, 12.949], [3.453, 11.524, 14.097], [11.948, 13.075, 7.187], [11.625, 14.215, 0.282], [12.54, 2.327, 7.545], [12.291, 8.846, 5.746], [5.948, 8.855, 8.431], [0.842, 14.547, 7.841], [4.254, 1.109, 7.556], [9.272, 12.92, 2.91], [5.474, 4.937, 7.652], [3.512, 13.974, 4.419], [3.054, 10.073, 10.754], [3.19, 11.868, 7.806], [0.226, 11.304, 5.699], [3.646, 10.61, 4.416], [13.135, 13.385, 10.946], [5.261, 2.687, 4.065], [14.611, 10.607, 12.839], [8.743, 7.12, 6.401], [8.876, 0.268, 5.543], [7.721, 14.005, 13.739], [2.321, 2.619, 13.744], [5.209, 7.039, 4.822], [6.295, 11.077, 1.198]], "Te": [[11.811, 5.424, 5.321], [6.551, 10.859, 5.187], [1.389, 2.273, 3.038], [2.145, 4.747, 2.2], [14.329, 10.021, 8.794], [14.073, 7.123, 0.111], [10.549, 3.395, 3.766], [7.825, 5.737, 2.911], [8.263, 2.448, 6.657], [1.555, 3.282, 9.124], [3.683, 14.121, 11.14], [13.39, 3.796, 12.238], [13.61, 14.51, 3.96], [11.589, 8.04, 11.504], [10.195, 11.209, 10.127], [3.7, 7.8, 1.292], [10.101, 10.569, 14.008], [8.566, 1.77, 1.743], [13.351, 2.763, 0.719], [10.158, 5.55, 14.615], [9.644, 9.025, 2.731], [7.008, 13.432, 8.694], [10.105, 4.412, 9.424], [7.412, 7.624, 14.047], [4.338, 5.314, 11.776], [9.033, 11.018, 6.475], [13.782, 10.608, 2.037], [0.511, 13.909, 0.266], [4.789, 0.359, 0.706], [8.344, 6.141, 10.633], [6.797, 10.807, 11.787], [6.577, 2.347, 10.616], [0.78, 1.593, 11.962], [1.156, 7.061, 11.444], [1.233, 7.525, 5.029], [13.002, 6.647, 2.752], [5.376, 7.905, 12.207], [1.466, 4.139, 6.482], [2.355, 8.105, 7.465]]}}, "run_times": ["melt and quench on a learned NEP in LAMMPS, and an anneal on PET-MAD-S 1.6, 6 runs (100 atoms): 1,094 to 1,118 s each on 4 vCPUs (AMD EPYC).", "r²SCAN+rVV10 relaxation in VASP, 6 runs (100 atoms): 596 to 2,468 s each on 16 vCPUs (AMD EPYC, Intel Xeon).", "r²SCAN response to a field in VASP, 4 runs (100 atoms): 1,663 to 2,932 s each on 16 vCPUs (AMD EPYC, Intel Xeon).", "r²SCAN+rVV10 force constants in VASP, 4 runs (100 atoms): 539 to 876 s each on 16 vCPUs (AMD EPYC, Intel Xeon).", "r²SCAN+rVV10 elastic constants in VASP, 6 runs (100 atoms): 649 to 1,401 s each on 16 vCPUs (AMD EPYC, Intel Xeon).", "HSE06 levels in VASP, 4 runs (100 atoms): 177 to 285 s each on 16 vCPUs (AMD EPYC, Intel Xeon).", "r²SCAN optical spectrum in VASP, 4 runs (100 atoms): 636 to 922 s each on 16 vCPUs (AMD EPYC)."]}